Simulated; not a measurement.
{"formula": "RbAu(IO3)4", "space_group": "C2", "property": "piezoelectric response", "method": {"name": "r²SCAN, from the Berry phases and stresses of strained cells, the Born charges and the vibrations at Γ, at 0 K", "program": "dft", "known_error": "In our tests of r²SCAN on three crystals like wurtzite, d₃₃ was 2 to 20% from the measured one, and a soft crystal's coefficients, or those whose electrons' and atoms' parts largely cancel, can be much further off."}, "notes": ["The coefficients are the independent ones of one domain, in Voigt's notation, with x along a and y in the plane of a and b. e is for a held strain, and d for a free crystal. Both change sign in the inverted crystal.", "The values leave out spin–orbit coupling.", "The remaining notes are on the crystal's structure and ground state.", "In our tests on compounds of Rh, Ir, Pd, Pt or Au with oxygen or a halogen, the gap in r²SCAN was typically 30 to 50% narrower than HSE06's, which may itself be too wide."], "structure": {"cell": {"a": 13.637, "b": 5.549, "c": 8.395, "beta": 108.8}, "sites": [["Rb", "2a", 0, 0.0008, 0], ["Au", "2b", 0, 0.1697, 0.5], ["I", "4c", 0.1544, 0.4753, 0.3453], ["I", "4c", 0.1782, 0.4261, 0.833], ["O", "4c", 0.0297, 0.5481, 0.1996], ["O", "4c", 0.1007, 0.1513, 0.7307], ["O", "4c", 0.1185, 0.1665, 0.409], ["O", "4c", 0.15, 0.6371, 0.5292], ["O", "4c", 0.199, 0.3009, 0.04], ["O", "4c", 0.2025, 0.8355, 0.1973]], "relaxed_in": "r²SCAN", "starting_structure": "a measured one from the Crystallography Open Database"}, "values": {"largest_longitudinal_e_C_per_m2": 0.56, "largest_longitudinal_d_pC_per_N": 15.8, "largest_shear_d_pC_per_N": 31.9, "size_of_hydrostatic_d_pC_per_N": 16.1, "largest_longitudinal_g_mV_m_per_N": 178, "largest_thickness_coupling_k2_percent": 9.4, "largest_shear_thickness_coupling_k2_percent": 11.8, "largest_clamped_film_e31f_C_per_m2": 0.33, "largest_harvesting_figure_GPa": 1.8, "e_C_per_m2": {"e14": 0.17, "e16": -0.3, "e21": -0.34, "e22": -0.28, "e23": -0.46, "e25": -0.01, "e34": -0.41, "e36": -0.18}, "d_pC_per_N": {"d14": 10.2, "d16": -21.3, "d21": -4.7, "d22": -4.4, "d23": -7.0, "d25": 1.0, "d34": -30.9, "d36": -16.7}, "elastic_constants_GPa": {"C11": 48.7, "C12": 10.8, "C13": 8.9, "C22": 26.0, "C23": 15.5, "C33": 51.1, "C44": 14.1, "C55": 21.1, "C66": 13.4, "C15": -1.1, "C25": -5.2, "C35": 8.0, "C46": -1.3}}, "ground_state": {"method": "r²SCAN", "program": "dft", "energy_above_hull_meV_per_atom": 0, "magnetic_order": "none"}, "notes_on_the_results": {"notes": ["The longitudinal e is largest in size along (x, y, z) = (0.00, 0.65, 0.76), at −0.56 C/m². Of that, −0.07 comes from the electrons with the atoms held, and −0.49 from the atoms' shifts.", "A plate's most nearly longitudinal thickness vibration has a coupling k² of up to 9.4%, with the plate's normal along (x, y, z) = (0.00, 0.80, 0.60). Along it, the static permittivity with the cell held is 8.0, and the stiffness against stretching is 38 GPa. A shear thickness vibration's k² is up to 11.8%, with the normal along (x, y, z) = (0.36, 0.00, 0.93). Its motion is along (x, y, z) = (0.00, 1.00, 0.00), with an e of 0.40 C/m² in size and a stiffness at zero field of 13.1 GPa. The static permittivity along that normal is 10.4.", "In a film that its substrate holds in the plane, the transverse coefficient e₃₁,f, which is the charge on its faces for a stretch in the plane, is up to 0.33 C/m² in size, with the film's normal along (x, y, z) = (−0.23, 0.97, 0.08). With that normal, e₃₁,f is −0.33 C/m² for a stretch along (x, y, z) = (0.48, 0.04, 0.88), against −0.14 for one across that. Of the −0.33, −0.12 comes from the electrons with the atoms held, and −0.21 from the atoms' shifts, to which the vibration at 80 cm⁻¹ (46% Rb, 34% I and 10% O, by kinetic energy) gives −0.13. The harvesting figure e₃₁,f²/ε is up to 1.8 GPa, with the normal along b, where the film's relative permittivity is 6.7.", "In size, the largest longitudinal d is 15.8 pC/N, along (x, y, z) = (0.17, 0.61, 0.77). The largest voltage coefficient g of a plate with electrodes on its faces, which is d over the free crystal's permittivity, both along its normal, is 178 mV m/N, along (x, y, z) = (0.32, 0.69, 0.65). The largest shear coefficient of any cut is 31.9 pC/N in size, with the field along (x, y, z) = (0.30, 0.00, 0.96), and the shear in a plane that contains the field. The hydrostatic coefficient, which is the polarisation that an equal pressure on all sides gives, is 16.1 pC/N in size. For a field along the polar axis, in whichever sense gives the larger result, the least of the three principal strain coefficients is 4.4 pC/N, so the crystal swells in every direction."]}, "run_times": {"this_property": ["r²SCAN DFPT Γ-point phonons, permittivity and Born charges with their ground state (18 atoms, 50 k-points, further k-points of its own for the field's response): 60 s on 16 vCPUs (AMD EPYC).", "r²SCAN single point with Berry-phase polarisation, 5 runs (18 atoms, 75 k-points): 49 to 77 s each on 4 vCPUs (Intel Xeon), summing to 4.6 min.", "r²SCAN single point with Berry-phase polarisation, 4 runs (18 atoms, 75 k-points): 8 to 19 s each on 16 vCPUs, summing to 58 s.", "Together these used 50 vCPU-minutes."]}}